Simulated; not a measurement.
{"formula": "Sc2Ir12Si7", "space_group": "P-6", "property": "plasma frequency and Fermi velocity", "method": {"name": "r²SCAN", "program": "The DFT code and BoltzTraP2 26.3.1", "known_error": "In our tests on 28 metals, its plasma frequencies missed the measured ones by 13% in the median and were mostly too high, most of all in the magnets Fe and FeSn, at 1.7 and 2.6 times the measured."}, "notes": ["BoltzTraP2 interpolated the bands from 1525 irreducible k-points. The sums over the Fermi surface are at 300 K, without spin–orbit coupling. The plasma frequency is Drude's, unscreened. All electrons are taken to have one mean free path λ, which isn't calculated. Correlations that make electrons heavier are left out."], "structure": {"cell": {"a": 9.644, "c": 3.806}, "sites": [["Sc", "1a", 0, 0, 0], ["Sc", "1d", "1/3", "2/3", 0.5], ["Ir", "3j", 0.1123, 0.4017, 0], ["Ir", "3j", 0.3947, 0.212, 0], ["Ir", "3k", 0.0487, 0.778, 0.5], ["Ir", "3k", 0.5273, 0.0829, 0.5], ["Si", "1e", "2/3", "1/3", 0], ["Si", "3j", 0.0751, 0.6241, 0], ["Si", "3k", 0.2577, 0.0412, 0.5]], "relaxed_in": "r²SCAN", "starting_structure": "a calculated one from the Alexandria database"}, "values": {"plasma_frequency_eV": 1.98, "rms_fermi_velocity_1e5_m_per_s": 2.84, "resistivity_times_mean_free_path_1e-16_ohm_m2": 38.2, "lowest_plasma_frequency_eV": 1.4, "highest_plasma_frequency_eV": 2.79, "resistivity_times_mean_free_path_along_best_axis_1e-16_ohm_m2": 20.5, "resistivity_times_mean_free_path_along_worst_axis_1e-16_ohm_m2": 67.6}, "ground_state": {"method": "r²SCAN", "program": "dft", "energy_above_hull_meV_per_atom": 0, "magnetic_order": "none"}, "notes_on_the_results": {"notes": ["The plasma frequency is 1.40 eV in the ab plane and 2.79 along c, with a root mean square of 1.98. On their own k-mesh, these sums have 0.27 states per eV and atom at the Fermi level.", "The resistivity times λ is 67.6 × 10⁻¹⁶ Ω m² in the ab plane and 20.5 along c, with a harmonic mean of 38.2."]}, "run_times": {"this_property": ["r²SCAN single point with band energies, 10 runs (21 atoms, 160 k-points): from 28 s (bands at 81 k-points) to 2.5 min (bands at 762 k-points) on 16 vCPUs, summing to 14 min.", "BoltzTraP2, band interpolation and Boltzmann transport, 5 runs (21 atoms, 6 bands): from 2 s (35 irreducible k-points) to 12 s (1,525 irreducible k-points) on 4 vCPUs (AMD EPYC), summing to 24 s.", "Together these used 3.8 vCPU-hours."]}}